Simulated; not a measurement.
{"formula": "InSe", "space_group": "C2/m", "property": "effective masses", "method": {"name": "r²SCAN+rVV10 without spin–orbit coupling or phonons, as the bare bands' conductivity masses, averaged over each edge's carriers at 300 K", "program": "The DFT code and BoltzTraP2 26.3.1", "known_error": "In our tests against HSE06 with spin–orbit coupling, r²SCAN's mean masses were 8% off for the electrons of 12 semiconductors and 13% off for the holes of nine, which were mostly too light."}, "notes": ["The layers lie in the ab plane.", "A carrier's mass is the harmonic mean over directions.", "The distance to the next band is the least at one k-point, among the states within 0.1 eV of the edge.", "Coordinates of k are in the reciprocal axes of the conventional cell.", "The remaining notes are on the crystal's structure and ground state.", "The gap in r²SCAN+rVV10 is typically 20 to 30% too narrow, by our tests."], "caution": "The crystal's structure or ground state is in some doubt; see the notes after the results.", "structure": {"cell": {"a": 11.752, "b": 4.106, "c": 4.711, "beta": 110.35}, "sites": [["In", "4i", 0.1131, 0, 0.4644], ["Se", "4i", 0.3424, 0, 0.8506]], "relaxed_in": "r²SCAN+rVV10", "starting_structure": "a calculated one from the Materials Project"}, "values": {"electron_mass_mₑ": 0.26, "electron_masses_by_direction_mₑ": {"at 4° from the normal to the bc plane": 0.14, "along b": 0.37, "at 4° from c": 0.6}, "electron_mass_within_layers_mₑ": 0.21, "electron_density_of_states_mass_mₑ": 0.52, "effective_density_of_conduction_states_at_300_K_per_cm3": 9.5e+18, "conduction_bottom_at": "near k = (0.79, 0, −0.04)", "distance_to_the_next_conduction_band_eV": 1.17, "hole_mass_mₑ": 0.34, "hole_masses_by_direction_mₑ": {"at 29° from c": 0.18, "along b": 0.39, "at 29° from the normal to the bc plane": 1.1}, "hole_mass_within_layers_mₑ": 0.33, "hole_density_of_states_mass_mₑ": 0.67, "effective_density_of_valence_states_at_300_K_per_cm3": 1.4e+19, "valence_top_at": "near k = (0.56, 0, −0.33)", "distance_to_the_next_valence_band_eV": 0.88}, "measured": ["Measured on InSe (phase not stated): electron mass 0.143 m_e.", "Measured on InSe (gamma polytype, rhombohedral, R3m): electron mass 0.138 m_e (in the basal plane, cyclotron mass measurement).", "Measured on InSe (γ, R3m): electron mass 0.141 m_e (in the basal plane, cyclotron resonance).", "Measured on InSe (γ, R3m): hole mass 0.17 m_e (along c, photoluminescence).", "Measured on InSe (γ, R3m): hole mass 0.73 m_e (in the basal plane, photoluminescence).", "Measured on InSe (3-layer polytype, R3m): hole mass 0.73 m_e (in the basal plane, photoluminescence of acceptor levels)."], "ground_state": {"method": "r²SCAN+rVV10", "program": "dft", "energy_above_hull_meV_per_atom": 14, "magnetic_order": "none"}, "notes_on_the_results": {"notes": ["The remaining notes are on the crystal's structure and ground state.", "The crystal lies 14 meV per atom above another structure of this formula, one from the Materials Project in space group R3m."]}, "run_times": {"this_property": ["r²SCAN+rVV10 single point with band energies, 6 runs (4 atoms, 100 k-points): from 4 s (bands at 1 k-point) to 11 s (bands at 320 k-points) on 4 vCPUs (AMD EPYC), summing to 51 s.", "BoltzTraP2, band interpolation and Boltzmann transport (4 atoms, 2 bands, 624 irreducible k-points): 9 s on 4 vCPUs (AMD EPYC).", "Together these used 4.0 vCPU-minutes."]}}